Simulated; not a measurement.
{"formula": "Li2Sr6Cr2ON8", "space_group": "P-1", "property": "lattice thermal conductivity", "of": {"temperature_K": 600}, "method": {"name": "the phonons' Boltzmann equation with three-phonon, four-phonon and isotope scattering, and wave-like tunnelling between branches, on forces from r²SCAN", "program": "The DFT code, phono3py 4.13 and FourPhonon 1.3, with our own scripts for the force constants", "known_error": "In our tests near 300 K, some in PBEsol, crystals that were too anharmonic for this method or had imaginary modes came out at 0.3 to 4 times the measured value."}, "notes": ["An element's sites are numbered in the order in which the structure lists them.", "Wavevectors q are in the reciprocal axes of the conventional cell.", "The remaining notes are on the crystal's structure and ground state.", "The gap in r²SCAN is typically 20 to 30% too narrow, by our tests."], "caution": "Some of these results are doubtful; see the notes after them.", "values": {"conductivity_W_per_m_K": null}, "structure": {"cell": {"a": 6.146, "b": 6.823, "c": 7.523, "alpha": 82.3, "beta": 75.16, "gamma": 70.02}, "sites": [["Li", "2i", 0.2746, 0.9906, 0.0912], ["Sr", "2i", 0.2008, 0.6886, 0.4665], ["Sr", "2i", 0.206, 0.6357, 0.929], ["Sr", "2i", 0.299, 0.1197, 0.6986], ["Cr", "2i", 0.2878, 0.2875, 0.2505], ["O", "1a", 0, 0, 0], ["N", "2i", 0.0348, 0.5096, 0.2656], ["N", "2i", 0.214, 0.0696, 0.3562], ["N", "2i", 0.4217, 0.2444, 0.0208], ["N", "2i", 0.4859, 0.3191, 0.3647]], "relaxed_in": "r²SCAN", "starting_structure": "a measured one from the Crystallography Open Database"}, "ground_state": {"method": "r²SCAN", "program": "dft", "energy_above_hull_meV_per_atom": 0, "magnetic_order": "none"}, "notes_on_the_results": {"notes": ["The conductivity isn't settled, since at 600 K the calculated widths of its phonons are on average 10.3% of their frequencies, and we trust this perturbation theory only up to 8%. Without four-phonon scattering, whose calculated rates are unsure once they are so high, the mean width would be 5.0%. The fitted force constants give no imaginary phonon.", "The solution itself came to 0.99 W/(m K), as a mean over directions. That and the figures below may be far off, and count as no values. In our tests, crystals that were too anharmonic mostly came out at 0.4 to 0.9 times their measured conductivities, but CuI at 4 times. The force constants were fitted to the forces in 142 randomly displaced supercells, with Born charges found by perturbation theory with r²SCAN.", "By direction, the solution came to 1.02 W/(m K) along a, 0.98 along b and 0.95 along c, and its principal values are 0.89, 0.98 and 1.11. The lowest lies 39° from the normal to a and b.", "The heat capacity is 2.55 MJ/(m³ K). In displacements as large as classical thermal motion's, the cubic forces are 21% of the harmonic ones. The strongest bonds set that figure, which says little of a loosely held atom. Over all the modes, most of which carry little heat, the phonons' widths are on average 10.3% of their frequencies, and would be 5.0% without four-phonon scattering. Four-phonon collisions make 28% of the scattering of those that carry the heat.", "Half of the heat is carried by phonons below 53 cm⁻¹, and nine tenths below 458, in a spectrum that reaches 860 and whose widest gap runs from 572 to 730. Half is carried by free paths of over 5.1 nm, in modes that hold 0.47% of the heat capacity. Half is carried by phonons that are faster than 2.9 km/s, and half by those that live longer than 1.6 ps. These medians follow whichever modes still carry the heat, so more scattering can raise them.", "By frequency, in steps of 100 cm⁻¹ from zero, the shares of the heat are 68, 12, 7, 1, 5, 0, 0 and 4%, with 3% above 800. By branch, counted from the lowest at each wavevector, the first 6 carry 20, 32, 11, 2, 1 and 1%, and the other 51 together 32%.", "These are the 8 modes with the largest shares of the heat on this mesh of 343 wavevectors, each with its number of equivalent wavevectors, its frequency, speed and lifetime, and their joint share: branch 1 at q = (0, 1/7, 0), ×2, 25 cm⁻¹, 3.3 km/s, 16 ps, 5.0%; branch 2 at q = (0, 0, 1/7), ×2, 24 cm⁻¹, 3.6 km/s, 14 ps, 4.1%; branch 2 at q = (1/7, 0, 0), ×2, 29 cm⁻¹, 3.4 km/s, 9.3 ps, 3.2%; branch 2 at q = (1/7, 1/7, 1/7), ×2, 34 cm⁻¹, 3.3 km/s, 9.2 ps, 2.8%; branch 3 at q = (0, 0, 1/7), ×2, 30 cm⁻¹, 4.6 km/s, 4.6 ps, 2.4%; branch 2 at q = (0, 1/7, 0), ×2, 27 cm⁻¹, 3.4 km/s, 7.1 ps, 2.3%; branch 2 at q = (1/7, 1/7, 0), ×2, 31 cm⁻¹, 3.4 km/s, 6.9 ps, 2.3%; branch 2 at q = (1/7, 0, 1/7), ×2, 33 cm⁻¹, 3.2 km/s, 7.6 ps, 2.2%. The modes nearest Γ also stand for the longer waves that the mesh misses, so their shares, and those of the lowest frequencies, depend on the mesh. The four-phonon rates are sampled at random, so the lifetime and share of a mode that is scattered mostly that way can be far off.", "It would be 38% higher without four-phonon scattering, the same with one isotope of each element, and the same by relaxation times, which treat every collision as resisting the flow. Tunnelling between modes gives 45% of it, or 0.45 W/(m K), which is left out of the shares of the heat above. Our own correction for the longest sound waves, which phono3py's mesh samples poorly, gives 9% of the conductivity. In grains of 100 nm, whose walls scatter every phonon, it is 0.93 W/(m K), or 94% as much. That includes 0.45 W/(m K) of tunnelling, which was calculated again with the walls' scattering added to the modes' widths. Of the heat in those grains, tunnelling aside, half is carried below 59 cm⁻¹ and nine tenths below 479, and the lowest three branches carry 59%. With tunnelling, the conductivity within such a grain is 0.96 W/(m K) along a, 0.90 along b and 0.88 along c. Tunnelling isn't calculated again for the mean values without four-phonon scattering and with one isotope of each element, but is held at 0.45 W/(m K).", "By the fitted force constants, the lowest optical mode at Γ is 67 cm⁻¹, moving the atoms mostly along c, with 82% of its kinetic energy on Sr (68% on Sr3); and the lowest mode of the waves that double the cell, at q = (0, 0, 1/2), is 59 cm⁻¹, moving the atoms mostly along a, with 85% of its kinetic energy on Sr (53% on Sr3 and 29% on Sr1). A mode can be low because its atoms are heavy, so these shares needn't show which atom is held most loosely.", "At 600 K its phonons are strongly damped. Heat then also shifts their frequencies, which is left out, and can change the value by a third or more.", "A separate calculation of its harmonic spectrum, by frozen waves, found no imaginary mode at its own wavevectors."]}, "run_times": {"this_property": ["Drawing of randomly displaced supercells: 3 s on 4 vCPUs (AMD EPYC).", "r²SCAN single point, 120 runs: from 11 s (95 atoms, 2 k-points) to 48 s (95 atoms, 2×2×2 k-mesh) on 16 vCPUs (Intel Xeon), summing to 41 min.", "r²SCAN single point, 26 runs: from 24 s to 35 s (both of those: 57 atoms, 4 k-points) on 4 vCPUs (Intel Xeon), summing to 13 min.", "r²SCAN DFPT permittivity and Born charges with their ground state (19 atoms, 60 k-points, further k-points of its own for the field's response): 18 s on 16 vCPUs (AMD EPYC).", "phono3py and FourPhonon, phonon Boltzmann transport with three-phonon scattering and randomly sampled four-phonon processes, after a fit of force constants to given forces (19 atoms, 343 three-phonon q-points): 13 min on 16 vCPUs (AMD EPYC).", "Together these used 15 vCPU-hours."]}}